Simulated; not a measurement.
{"formula": "Cs2Ho2HfTe6", "space_group": "C2/m", "property": "band gap", "method": {"name": "HSE06, without phonons or spin–orbit coupling, but for the values that name the coupling", "program": "our DFT code", "known_error": "In our tests on six semiconductors with 4f electrons in the core, HSE06's gap was narrower than the measured one, mostly an edge of absorption, by 0.35 eV on average and by up to 0.6."}, "notes": ["Real 4f levels can lie within the gap, and absorb light below it.", "Coordinates of k are in the reciprocal axes of the conventional cell.", "The remaining notes are on the crystal's structure and ground state.", "Ho is calculated as trivalent, with its 4f electrons held in the core, so their moment and levels are left out. Its PAW file is pslibrary's, regenerated with an added f projector that was set by agreement with VASP.", "The ground state's values with spin–orbit coupling are our DFT code's without it, plus the changes that VASP finds in r²SCAN, since our DFT code can't add it with our PAW files that hold 4f electrons in the core."], "caution": "The crystal's structure or ground state is in some doubt; see the notes after the results.", "values": {"band_gap_eV": 1.44, "gap_type": "indirect", "valence_top_at": "Γ", "conduction_bottom_at": "zone-boundary point k = (0, 1, 0)", "least_direct_gap_eV": 2.04, "least_direct_gap_at": "Γ", "band_gap_with_spin_orbit_eV": 1.12, "least_direct_gap_with_spin_orbit_eV": 1.67}, "structure": {"cell": {"a": 7.453, "b": 12.891, "c": 9.413, "beta": 106.15}, "sites": [["Cs", "4g", 0, 0.1713, 0], ["Ho", "4h", 0, 0.332, 0.5], ["Hf", "2c", 0, 0, 0.5], ["Te", "4i", 0.2552, 0, 0.3138], ["Te", "8j", 0.227, 0.1576, 0.6883]], "relaxed_in": "r²SCAN+rVV10", "starting_structure": "a calculated one from the Alexandria database"}, "ground_state": {"method": "r²SCAN+rVV10", "program": "our DFT code", "energy_above_hull_meV_per_atom": 12, "band_gap_eV": 1.09, "band_gap_with_spin_orbit_eV": 0.77, "magnetic_order_without_4f_moments": "none"}, "notes_on_the_results": {"notes": ["The gap with spin–orbit coupling is HSE06's, less the 0.32 eV that the coupling takes from the gap in VASP's r²SCAN on this structure. That is only an estimate, and may be too wide, since VASP's band edges weren't searched for. The least direct gap with it is estimated in the same way. The coupling can't be added in our DFT code, since our PAW files with 4f electrons in the core are only scalar-relativistic.", "The remaining notes are on the crystal's structure and ground state.", "The ground state's band edges weren't searched for again with spin–orbit coupling, so its gap with that may be too wide."]}, "run_times": {"this_property": ["Our DFT code, HSE06 single point with band energies (11 atoms, 45 k-points, bands at 7 k-points): 6.2 min on 32 vCPUs (Intel Xeon)."]}}